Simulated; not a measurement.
{"formula": "Rb3AcNp2S6", "space_group": "C2/m", "property": "relaxed structure and formation energy", "method": {"name": "r²SCAN+rVV10", "program": "dft", "known_error": "On compounds of Pa to Cm in our tests, with or without rVV10, it missed over 50 measured formation enthalpies by 0.07 to 0.08 eV per atom and 147 volumes by 2.2% on average."}, "notes": ["A learned potential took the relaxation's first steps, and DFT finished it. No distortion of lower symmetry was looked for, except any that an order of spins or orbitals brings, so the crystal may be unstable against one.", "The values with spin–orbit coupling rest on a further run, with no atom moved and the spins started along c. All the others leave it out. With Pa to Cm we haven't tested the coupling's effect on the formation energy against measurement, and it can differ much between functionals and between programs.", "The hull is built from a list of measured and predicted phases of these elements, in the same method. Most of those were relaxed by a learned potential and then loosely by DFT, which in a few left the potential's cell as it was.", "In our tests the cohesive energies of Th to Cm missed by up to 1 eV per atom.", "A label such as Rb1 counts that element's sites, in the structure's order.", "The formation energy is relative to bcc Rb, fcc Ac, α-Np and orthorhombic S₈.", "Our list of phases has no other structure of this formula, so none was compared.", "A partly filled 5f shell has several states in r²SCAN, and a calculation can end in one that is up to 0.1 eV per atom above the lowest, with another gap and another ranking of the magnetic orders.", "The moments on neptunium are the spins alone, without the orbital moment, which opposes the spin and is usually as large or larger. The real moments on neptunium, and their order, may be quite different, or they may vanish.", "Actinium and neptunium have no stable isotopes, so this crystal is radioactive.", "With spin–orbit coupling a gap in r²SCAN+rVV10 is usually too narrow, so it needn't be nearer the real one than the gap without.", "r²SCAN+rVV10 can choose the wrong magnetic order, or give one to a crystal that really has none."], "caution": "Some of these results are doubtful; see the notes after them.", "structure": {"cell": {"a": 7.385, "b": 12.791, "c": 7.992, "beta": 107.97}, "sites": [["Rb", "2a", 0, 0, 0], ["Rb", "4g", 0, 0.3353, 0], ["Ac", "2d", 0, 0.5, 0.5], ["Np", "4h", 0, 0.1668, 0.5], ["S", "4i", 0.2198, 0, 0.6996], ["S", "8j", 0.2402, 0.3266, 0.7001]], "relaxed_in": "r²SCAN+rVV10", "before_relaxation": {"source": "a calculated one from the Alexandria database", "space_group": "C2/m", "cell": {"a": 7.346, "b": 12.722, "c": 8.092, "beta": 107.66}, "sites": [["Rb", "2a", 0, 0, 0], ["Rb", "4g", 0, 0.3352, 0], ["Ac", "2d", 0, 0.5, 0.5], ["Np", "4h", 0, 0.1668, 0.5], ["S", "4i", 0.2131, 0, 0.695], ["S", "8j", 0.2413, 0.324, 0.6953]]}}, "values": {"formation_energy_eV_per_atom": -2.004, "energy_above_hull_meV_per_atom": 5, "cohesive_energy_eV_per_atom": 4.89, "band_gap_eV": 0.81, "gap_is_direct": false, "least_direct_gap_eV": 1.01, "density_g_per_cm3": 5.32, "volume_Å3_per_atom": 29.92, "magnetic_order": "ferromagnetic", "kind_of_order_is_decided_in_this_method": false, "net_moment_μB_per_formula_unit": 8.0, "formation_energy_with_spin_orbit_eV_per_atom": -1.97, "band_gap_with_spin_orbit_eV": 0.61, "dimensions_of_bonding": 3, "is_polar": false, "nearest_neighbours_Å": {"Np–S": 2.85, "Ac–S": 2.98, "Rb–S": 3.29}, "neighbours": {"Rb1": "6 S (2 at 3.29 and 4 at 3.39 Å) [RbS₆ octahedron, angles 77 to 103°]", "Rb2": "6 S (2 at 3.30, 2 at 3.38 and 2 at 3.40 Å) [RbS₆ octahedron, angles 77 to 103°]", "Ac": "6 S at 2.98 Å [AcS₆ octahedron, angles 84 to 96°]", "Np": "6 S at 2.85 Å [NpS₆ octahedron, angles 83 to 94°]", "S1": "2 Np at 2.85 Å, 1 Ac at 2.98 Å and 3 Rb (1 at 3.29 and 2 at 3.38 Å)", "S2": "2 Np at 2.85 Å, 1 Ac at 2.98 Å and 3 Rb (1 at 3.30, 1 at 3.39 and 1 at 3.40 Å)"}, "lowest_mixture_of_other_formulas": [{"formula": "RbNpS2", "space_group": "R-3m", "share_of_atoms": 0.667, "formation_energy_eV_per_atom": -1.922, "structure_is_from": "Alexandria"}, {"formula": "RbAcS2", "space_group": "R-3m", "share_of_atoms": 0.333, "formation_energy_eV_per_atom": -2.184, "structure_is_by_analogy": true}], "energy_above_that_mixture_meV_per_atom": 5}, "notes_on_the_results": {"notes": ["Through its 6 S, Ac shares edges with 6 Np. Through its 6 S, Np shares edges with 3 Ac and 3 Np. That count leaves out Rb.", "The magnetic order is undecided, since the lowest states are too close to rank with confidence.", "The gap depends on the order: in r²SCAN+rVV10 and on the same k-points, another state, with opposed spins and no net moment, has a gap that is 0.13 eV wider.", "The band gap is indirect, from Γ to the zone-boundary point k = (0, 1, 0). Both edges of the gap belong to the majority spin. The least direct gap within one spin lies at the zone-boundary point k = (0, 1, 0). r²SCAN puts the filled 5f levels of neptunium too high and the empty ones too low, so the real gap may be much wider than r²SCAN's. Here k is in the reciprocal axes of the conventional cell.", "A run with spin–orbit coupling can settle in several states, so it was started both afresh and from the saved density of a run without the coupling. The start from the density gives the values with the coupling, since it ended 181 meV per Np atom below the fresh start, which had a gap of 0.22 eV. These starts can't rule out a still lower state. Each run that read the density was on the DFT code, and its time includes a repeat of the run that saved it."]}, "run_times": {"relaxation_and_ground_state": ["The learned potential PET-OMat, first guess at the structure, which DFT may not use (12 atoms): 10 s on 4 vCPUs (Intel Xeon).", "r²SCAN+rVV10 single point (12 atoms, 30 k-points, spin-polarised): 89 s on 4 vCPUs (Intel Xeon).", "r²SCAN+rVV10 single point, 16 runs (spin-polarised): from 26 s (12 atoms, 4×4×4 k-mesh, light settings) to 4.0 min (48 atoms, 16 k-points, light settings) on 16 vCPUs (Intel Xeon), summing to 27 min.", "r²SCAN+rVV10 relaxation (12 atoms, 4×4×4 k-mesh, spin-polarised, 7 steps): 6.5 min on 16 vCPUs (Intel Xeon).", "r²SCAN+rVV10 single point with band energies, 4 runs (12 atoms, spin-polarised): from 64 s (32 k-points, bands at 14 k-points) to 1.7 min (108 k-points, bands at 136 k-points) on 16 vCPUs (Intel Xeon), summing to 5.6 min.", "r²SCAN+rVV10+SOC single point with band energies, 4 runs (12 atoms, 32 k-points): from 6.8 min (bands at 14 k-points) to 23 min (with a search for the band edges over many further k-points) on 16 vCPUs (Intel Xeon), summing to 51 min.", "Together these used 24 vCPU-hours."]}}